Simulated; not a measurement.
{"formula": "Fe2B2O5", "space_group": "P-1", "property": "relaxed structure and ground state", "method": {"name": "RPBE", "program": "dft", "in_general": "The crystal is relaxed with density functional theory in a plane-wave PAW code, using RPBE, a GGA functional, with spin. DFT starts from a learned potential's guess (PET-MAD or PET-OMat) where that lies near the starting structure, and from the starting structure too where the guess goes far. A few collinear magnetic orders are tried wherever a moment survives, and the relaxation keeps the starting symmetry unless such an order lowers it. All this is at 0 K, for perfectly ordered crystals, without zero-point energy, spin–orbit coupling, a Hubbard U or long-range dispersion forces."}, "values": {"volume_Å3_per_atom": 10.35, "density_g_per_cm3": 3.8, "formation_energy_eV_per_atom": -1.586, "band_gap_eV": 0.33, "least_direct_gap_eV": 0.48, "magnetic_order": "antiferromagnetic", "net_spin_moment_μB_per_formula_unit": 0.0, "largest_atomic_spin_moment_μB": 3.39}, "structure": {"cell": {"a": 3.199, "b": 6.625, "c": 9.059, "alpha": 103.53, "beta": 89.08, "gamma": 93.76}, "sites": [["Fe", "2i", 0.1924, 0.3598, 0.1155], ["Fe", "2i", 0.2028, 0.7805, 0.6703], ["B", "2i", 0.3269, 0.3123, 0.6352], ["B", "2i", 0.3555, 0.8687, 0.1683], ["O", "2i", 0.2766, 0.0737, 0.1722], ["O", "2i", 0.2594, 0.2762, 0.4838], ["O", "2i", 0.2969, 0.5065, 0.7347], ["O", "2i", 0.2681, 0.6986, 0.0519], ["O", "2i", 0.4426, 0.1464, 0.6964]], "relaxed_in": "RPBE", "starting_structure": "a calculated one from the Materials Project", "before_relaxation": {"space_group": "P-1", "cell": {"a": 3.212, "b": 6.18, "c": 9.302, "alpha": 104.31, "beta": 90.26, "gamma": 91.57}, "sites": [["Fe", "2i", 0.241, 0.363, 0.1009], ["Fe", "2i", 0.2489, 0.7955, 0.6412], ["B", "2i", 0.3022, 0.3229, 0.6447], ["B", "2i", 0.3427, 0.8731, 0.1682], ["O", "2i", 0.2337, 0.0867, 0.178], ["O", "2i", 0.2376, 0.2768, 0.4969], ["O", "2i", 0.2536, 0.527, 0.7396], ["O", "2i", 0.2562, 0.6892, 0.0566], ["O", "2i", 0.4327, 0.1441, 0.703]]}}, "notes_on_the_results": {"notes": ["Relaxed Fe₂B₂O₅: space group P-1, 18 atoms in the primitive cell, 10.35 Å³ per atom, 3.80 g/cm³", "Neighbours: Fe1 and Fe2 have 6 O at 2.01 to 2.45 Å and 1 Fe at 2.61 Å [FeO₆ octahedron, uneven bonds, angles 59 to 108°]. B1 and B2 have 3 O at 1.35 to 1.42 Å. O1 and O3 have 1 B at 1.39 to 1.40 Å and 3 Fe at 2.07 to 2.23 Å. O2 has 1 B at 1.35 Å and 2 Fe at 2.01 and 2.19 Å. O4 has 1 B at 1.37 Å and 3 Fe (1 at 2.08, 1 at 2.27 and 1 at 2.44 Å). O5 has 2 B at 1.41 and 1.42 Å (135° apart) and 1 Fe at 2.45 Å.", "Formation energy: −1.586 eV per atom, from ferromagnetic bcc Fe (space group Im-3m), α-rhombohedral B (space group R-3m) and O₂ molecules.", "Magnetism: antiferromagnetic, with no net moment. Spins are parallel out to 3.59 Å, and opposed in all of the Fe2–Fe2 pairs at 4.38 Å and in all at 4.73 Å. The spins form alternating (011) layers, 4.7 Å apart. The moments within atomic spheres, whose radii are about 0.4 of each atom's shortest bond and so grow with it, are Fe1 ±3.39, Fe2 ±3.36, O1 ±0.10, O2 ±0.07, O3 ±0.11, O4 ±0.07 μB.", "This is the lowest state found from 40 collinear starts. On the structure relaxed from parallel spins, rougher runs with fewer k-points give the states these energies in meV per Fe, by the share of pairs that are opposed: this order (none of Fe1–Fe2 at 2.61 Å, none of Fe1–Fe1 at 3.40 Å, all of Fe2–Fe2 at 4.38 Å and all of Fe1–Fe1 at 4.82 Å), −8.5; none of Fe1–Fe2 at 2.61 Å, all of Fe1–Fe1 at 3.40 Å, all of Fe2–Fe2 at 4.38 Å and none of Fe1–Fe1 at 4.82 Å, −6.3; none of Fe1–Fe2 at 2.61 Å, all of Fe1–Fe1 at 3.40 Å, all of Fe2–Fe2 at 4.38 Å and all of Fe1–Fe1 at 4.82 Å, −5.5; parallel, 0; all of Fe1–Fe2 at 2.61 Å, all of Fe1–Fe1 at 3.40 Å, none of Fe2–Fe2 at 4.38 Å and all of Fe1–Fe1 at 4.82 Å, +256. With the full k-points, and relaxed only where that promised a gain, this state lies 8.5 meV per Fe below parallel spins. Relaxing this order promised next to no gain, so its structure is the one to which the parallel start relaxed. The list leaves out further states, from −5.3 up.", "Band gap (RPBE): 0.33 eV, indirect. The least direct gap is 0.48 eV. That is in the zone of the magnetic cell, which is twice as large as the crystal's primitive cell and folds its bands."]}, "run_times": {"this_calculation": ["The learned potential PET-OMat, first guess at the structure, which DFT may not use (18 atoms): 10 s on 4 vCPUs (AMD EPYC).", "RPBE single point, 2 runs (18 atoms): 7 s (80 k-points, light settings) and 30 s (48 k-points, spin-polarised) on 4 vCPUs (AMD EPYC).", "RPBE single point, 48 runs (spin-polarised): from 6 s (18 atoms, 96 k-points, light settings) to 43 s (18 atoms, 108 k-points, light settings) on 16 vCPUs, summing to 9.1 min.", "RPBE relaxation, 4 runs (18 atoms, spin-polarised): from 9 s (108 k-points, 2 steps) to 60 s (216 k-points, 17 steps) on 16 vCPUs (AMD EPYC), summing to 2.0 min.", "RPBE single point with band energies, 2 runs (36 atoms, 120 k-points, spin-polarised): 24 s (bands at 37 k-points) and 56 s (bands at 201 k-points) on 16 vCPUs (AMD EPYC).", "Together these used 3.4 vCPU-hours."]}}